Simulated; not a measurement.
{"material": "amorphous SiO₂/largely crystalline HfO₂ with an oxide layer of Bi", "family": "dipole layers between amorphous silica and largely crystalline hafnia", "design": {"dopant": "Bi", "codopant": null, "share": 50}, "added_cations_1e14_per_cm2": {"Bi": 7.26}, "method": "Learned potentials made this structure. NEP89 quenched the two films, and PET-MAD relaxed them, and then, with every mass set to 25 u, melted the middle of the stack at 5000 K, held it at 3200 K for 4.5 ps, cooled it to 1400 K in 9 ps and then to 100 K, and relaxed it. r²SCAN at 500 eV (PAW, Γ point, dipole correction) then relaxed it for up to 12 steps, towards 0.12 eV/Å. Atoms tagged 0 stayed where the potentials put them, and those tagged 2 moved as one body. The undoped stacks' and crystalline oxides' values were calculated beforehand in the DFT code, with the same PAW files. A threshold shift is the vacuum step of a blank, which is the same stack with a layer of HfO₂, less this stack's.", "check_against_measurements": "This method missed its check: for six elements, differences between mean shifts were 0.32 V off, where 0.25 was allowed and predicting no change gives 0.44. That supports a large change's direction, and not its size. The other quantities are unchecked. No measured shift was compared for Bi.", "limits": "There is no silicon channel, gate metal or fixed charge, and the layer was put at the interface by hand. The potentials have no explicit long-range electrostatics. PET-MAD's energies favour large dipoles more than r²SCAN's do, so it probably exaggerates differences between layers. The slab's free faces can set its gap. The melt's height is fixed by an assumed volume for each oxide, which the added thickness mostly repeats.", "note": "This is one small glass. Its step scatters from glass to glass by 0.6 to 1.2 V, depending on the layer, so only the mean of many is a prediction. A state's shares are as the DFT code divides it among the atoms, and another division would give other shares.", "zero_of_the_shifts": "The blank only adds HfO₂ to HfO₂, which should shift nothing, yet its vacuum step lies 0.26 ± 0.05 V from that of the stack with no layer, for an unknown cause. So the zero of these shifts is unsure by about that much, and those from the blank were mostly more negative than the measured ones.", "threshold_shift_of_all_cells_V": {"mean": -0.673, "standard_error": 0.064, "cells": 128, "mean_from_the_stack_with_no_layer": -0.408}, "r2SCAN": {"vacuum_step_hafnia_less_silica_eV": -0.844, "slab_gap_eV": 3.805, "highest_filled_state_shares": {"O": 0.83, "Si": 0.01, "Hf": 0.01, "Bi": 0.15}, "lowest_empty_state_shares": {"O": 0.42, "Si": 0.02, "Hf": 0.02, "Bi": 0.55}, "threshold_shift_V": -0.21, "largest_force_left_eV_per_angstrom": 0.085, "dopants": {"Bi": {"effective_coordination_number": 3.25, "oxygen_bond_angstrom": 2.141, "share_of_its_oxygens_on_Si": 0.64, "share_of_its_oxygens_on_Hf": 0.32}}, "Si_O_Si_bridges": 39, "oxygens_on_one_Si": 18, "O_O_bonds": 0}, "structure_from_the_learned_potentials": {"cell_angstrom": [10.5, 10.5, 30.0], "elements": "O Si O O O Si Si Si Si O O Si O O Si O O Si O O O Si O O O O O Si Si Si O O O O O Si O Si O Si O O O Si Si O O O Si Si O O Si O Si O O O O O O Si O O Si O O O O O O Si Hf O O Hf O Hf O Hf O O Hf O Hf O O O O O Hf Hf Hf O O Hf O O O Hf O Hf O Hf O O O O Hf Hf Hf Hf O Hf O O O Hf O O O O O Hf O Hf O O O O Hf O O O O Hf O O O O O Hf O O Bi O Bi Bi O O O O Bi O O Bi O O O O Bi Bi O Bi", "tags": "00010110100001111010110111100011010001011100000110011110100001100101011122221121112222111111222122112222111122111222211221212211111221112122221111111111111111111111", "positions_angstrom": [[9.705, 2.914, 5.437], [5.353, 4.503, 6.848], [2.316, 9.972, 5.962], [5.883, 3.766, 10.809], [0.91, 6.389, 7.777], [10.197, 1.148, 16.81], [6.061, 0.774, 13.338], [0.956, 6.766, 6.178], [2.27, 8.566, 11.119], [6.154, 0.969, 8.043], [7.594, 1.298, 5.875], [10.492, 2.656, 8.587], [0.578, 3.699, 7.492], [7.734, 8.65, 10.402], [4.678, 2.67, 11.133], [1.73, 7.389, 10.142], [2.189, 9.982, 10.295], [9.18, 1.547, 6.213], [5.604, 10.056, 10.07], [6.654, 5.392, 6.468], [1.014, 4.693, 12.09], [0.294, 8.08, 13.582], [1.204, 1.643, 8.965], [9.692, 6.995, 13.138], [0.754, 1.204, 15.582], [5.223, 1.748, 12.33], [7.844, 0.912, 10.684], [7.882, 5.614, 7.474], [3.874, 9.891, 6.498], [2.011, 6.292, 8.963], [1.182, 8.674, 12.331], [6.544, 6.243, 10.207], [5.508, 2.968, 6.331], [3.415, 5.85, 11.973], [10.183, 0.298, 5.864], [0.75, 9.684, 6.427], [4.953, 0.424, 5.795], [7.892, 7.162, 9.784], [9.308, 1.839, 7.812], [2.458, 4.728, 11.37], [10.216, 0.143, 10.359], [3.266, 3.317, 11.572], [0.666, 5.363, 5.355], [6.073, 1.426, 6.477], [3.725, 6.947, 6.66], [9.153, 5.271, 6.629], [5.13, 4.514, 8.469], [2.167, 4.885, 9.739], [9.378, 1.42, 10.928], [10.303, 4.247, 6.17], [4.221, 5.457, 6.203], [9.749, 2.823, 10.074], [1.013, 0.09, 9.381], [9.304, 5.368, 17.126], [6.294, 4.736, 9.582], [3.804, 10.355, 8.062], [9.77, 1.685, 12.477], [2.442, 7.147, 5.724], [4.506, 8.368, 6.423], [0.769, 9.697, 8.06], [0.193, 8.203, 5.961], [7.0, 10.02, 10.877], [10.046, 9.49, 14.061], [7.91, 7.113, 8.124], [4.909, 0.551, 9.012], [3.741, 8.563, 11.741], [7.689, 4.542, 8.695], [4.346, 1.833, 9.793], [3.37, 6.848, 8.257], [5.104, 0.123, 14.45], [9.227, 6.452, 10.345], [7.902, 6.18, 17.19], [0.899, 6.551, 24.207], [0.89, 2.549, 22.638], [0.898, 5.074, 22.823], [4.396, 1.297, 24.219], [9.621, 8.942, 20.983], [2.802, 9.936, 19.136], [2.648, 5.4, 24.639], [0.866, 2.416, 20.436], [7.865, 0.953, 19.007], [7.899, 8.961, 19.06], [6.146, 3.96, 23.113], [6.148, 0.149, 24.645], [0.895, 1.294, 24.218], [7.894, 10.328, 22.824], [4.537, 8.835, 19.094], [2.625, 3.671, 20.938], [2.456, 1.142, 20.313], [7.885, 7.534, 16.317], [6.098, 4.893, 19.217], [4.301, 2.307, 20.421], [7.897, 6.55, 24.209], [4.393, 7.798, 22.631], [0.896, 10.329, 22.817], [9.684, 4.98, 19.208], [2.645, 2.591, 24.593], [7.892, 2.55, 22.633], [4.401, 0.835, 18.811], [9.537, 10.236, 19.289], [6.149, 7.84, 24.586], [7.896, 1.299, 24.217], [4.398, 10.325, 22.83], [2.646, 3.958, 23.117], [9.672, 3.706, 20.941], [4.261, 7.295, 14.652], [0.921, 3.824, 18.961], [2.638, 6.117, 17.119], [6.146, 9.212, 23.114], [9.646, 9.215, 23.103], [6.201, 10.229, 19.29], [2.638, 5.109, 19.126], [6.058, 1.196, 20.712], [4.397, 6.545, 24.214], [2.64, 7.843, 24.584], [9.639, 2.594, 24.595], [7.892, 7.8, 22.624], [0.852, 7.603, 20.535], [2.733, 8.943, 17.203], [9.648, 5.405, 24.637], [4.396, 5.074, 22.824], [6.657, 9.989, 12.472], [9.647, 7.845, 24.574], [4.472, 7.475, 20.571], [4.393, 2.546, 22.634], [2.645, 9.211, 23.109], [2.643, 6.421, 20.666], [9.606, 6.415, 20.702], [1.27, 7.537, 14.724], [6.18, 8.933, 20.996], [7.888, 7.589, 20.546], [9.648, 0.15, 24.635], [6.147, 5.399, 24.637], [7.847, 6.362, 18.85], [2.7, 8.929, 20.922], [7.87, 2.341, 20.499], [2.642, 0.148, 24.638], [6.205, 6.349, 20.735], [7.896, 5.077, 22.821], [0.899, 7.799, 22.62], [6.144, 2.591, 24.588], [9.645, 3.962, 23.118], [6.08, 3.671, 20.923], [0.85, 9.102, 19.112], [9.523, 5.25, 12.041], [9.496, 10.116, 17.019], [1.021, 7.559, 16.832], [0.79, 0.625, 13.547], [9.72, 1.182, 20.708], [6.14, 10.071, 17.108], [4.325, 3.703, 18.958], [5.928, 2.488, 16.535], [7.804, 9.557, 15.776], [4.477, 6.182, 18.939], [6.534, 5.304, 17.053], [4.376, 7.381, 16.736], [8.969, 2.134, 16.508], [0.832, 6.317, 18.934], [0.345, 1.218, 18.32], [7.268, 1.561, 14.068], [7.522, 3.186, 15.476], [4.876, 7.136, 12.715], [7.905, 3.787, 19.088], [4.6, 0.935, 16.376]]}, "structure_after_r2SCAN": {"cell_angstrom": [10.5, 10.5, 30.0], "elements": "O Si O O O Si Si Si Si O O Si O O Si O O Si O O O Si O O O O O Si Si Si O O O O O Si O Si O Si O O O Si Si O O O Si Si O O Si O Si O O O O O O Si O O Si O O O O O O Si Hf O O Hf O Hf O Hf O O Hf O Hf O O O O O Hf Hf Hf O O Hf O O O Hf O Hf O Hf O O O O Hf Hf Hf Hf O Hf O O O Hf O O O O O Hf O Hf O O O O Hf O O O O Hf O O O O O Hf O O Bi O Bi Bi O O O O Bi O O Bi O O O O Bi Bi O Bi", "tags": "00010110100001111010110111100011010001011100000110011110100001100101011122221121112222111111222122112222111122111222211221212211111221112122221111111111111111111111", "positions_angstrom": [[9.705, 2.914, 5.437], [5.353, 4.503, 6.848], [2.316, 9.972, 5.962], [5.898, 3.736, 10.799], [0.91, 6.389, 7.777], [9.657, 1.04, 16.776], [5.923, 0.676, 13.316], [0.956, 6.766, 6.178], [1.997, 8.552, 11.182], [6.154, 0.969, 8.043], [7.594, 1.298, 5.875], [10.492, 2.656, 8.587], [0.578, 3.699, 7.492], [7.736, 8.645, 10.38], [4.673, 2.675, 11.138], [1.701, 7.353, 10.143], [2.066, 9.961, 10.35], [9.18, 1.547, 6.213], [5.545, 9.987, 10.043], [6.654, 5.392, 6.468], [1.154, 4.944, 12.112], [-0.122, 8.024, 13.451], [1.204, 1.643, 8.965], [9.378, 6.79, 13.169], [0.21, 1.078, 15.554], [5.209, 1.773, 12.356], [7.734, 0.91, 10.602], [7.882, 5.614, 7.474], [3.874, 9.891, 6.498], [2.011, 6.292, 8.963], [0.668, 8.598, 12.13], [6.566, 6.231, 10.223], [5.508, 2.968, 6.331], [3.706, 5.813, 11.567], [10.183, 0.298, 5.864], [0.75, 9.684, 6.427], [4.953, 0.424, 5.795], [7.907, 7.146, 9.786], [9.308, 1.839, 7.812], [2.534, 4.763, 11.285], [10.114, 0.183, 10.293], [3.251, 3.317, 11.561], [0.666, 5.363, 5.355], [6.073, 1.426, 6.477], [3.725, 6.947, 6.66], [9.153, 5.271, 6.629], [5.13, 4.514, 8.469], [2.123, 4.847, 9.676], [9.257, 1.437, 10.862], [10.303, 4.247, 6.17], [4.221, 5.457, 6.203], [9.719, 2.844, 10.052], [0.956, 0.098, 9.382], [8.417, 5.11, 16.876], [6.291, 4.736, 9.59], [3.804, 10.355, 8.062], [9.567, 1.707, 12.425], [2.442, 7.147, 5.724], [4.506, 8.368, 6.423], [0.769, 9.697, 8.06], [0.193, 8.203, 5.961], [6.952, 9.988, 10.837], [9.53, 9.385, 13.887], [7.91, 7.113, 8.124], [4.909, 0.551, 9.012], [3.305, 8.566, 12.088], [7.689, 4.542, 8.695], [4.348, 1.814, 9.812], [3.37, 6.848, 8.257], [4.887, -0.049, 14.313], [9.252, 6.44, 10.323], [7.092, 6.039, 16.997], [0.119, 6.365, 24.001], [0.11, 2.363, 22.433], [0.118, 4.888, 22.617], [3.617, 1.111, 24.013], [8.842, 8.752, 20.786], [1.995, 9.808, 18.935], [1.868, 5.214, 24.433], [0.125, 2.227, 20.233], [7.116, 0.782, 18.845], [7.142, 8.796, 18.858], [5.366, 3.774, 22.907], [5.369, -0.038, 24.439], [0.115, 1.108, 24.013], [7.115, 10.141, 22.619], [3.746, 8.717, 18.92], [1.853, 3.514, 20.722], [1.757, 0.975, 20.201], [7.12, 7.379, 16.12], [5.303, 4.736, 19.032], [3.534, 2.147, 20.216], [7.117, 6.364, 24.004], [3.613, 7.612, 22.425], [0.117, 10.143, 22.611], [8.909, 4.788, 18.985], [1.865, 2.404, 24.387], [7.112, 2.364, 22.427], [3.63, 0.708, 18.53], [8.787, 10.054, 19.14], [5.369, 7.654, 24.381], [7.116, 1.112, 24.011], [3.618, 10.139, 22.624], [1.867, 3.772, 22.911], [8.898, 3.523, 20.707], [3.851, 6.678, 14.51], [0.154, 3.633, 18.747], [1.908, 5.969, 16.908], [5.366, 9.026, 22.909], [8.866, 9.028, 22.897], [5.433, 10.055, 19.108], [1.852, 4.932, 18.912], [5.266, 1.023, 20.504], [3.617, 6.359, 24.008], [1.86, 7.657, 24.378], [8.859, 2.408, 24.389], [7.112, 7.614, 22.418], [0.074, 7.393, 20.329], [1.953, 8.852, 17.039], [8.868, 5.219, 24.431], [3.616, 4.888, 22.618], [6.58, 9.952, 12.419], [8.867, 7.659, 24.368], [3.679, 7.329, 20.365], [3.613, 2.36, 22.428], [1.865, 9.025, 22.903], [1.858, 6.241, 20.452], [8.829, 6.216, 20.495], [0.967, 7.691, 14.581], [5.414, 8.753, 20.788], [7.119, 7.409, 20.344], [8.868, -0.036, 24.429], [5.367, 5.212, 24.432], [7.112, 6.209, 18.642], [1.906, 8.748, 20.714], [7.099, 2.182, 20.297], [1.862, -0.038, 24.432], [5.427, 6.184, 20.523], [7.116, 4.891, 22.616], [0.119, 7.613, 22.414], [5.364, 2.405, 24.382], [8.865, 3.776, 22.912], [5.297, 3.498, 20.722], [0.064, 8.875, 18.916], [9.584, 5.13, 11.932], [8.827, 10.077, 16.901], [0.362, 7.479, 16.618], [0.386, 0.47, 13.56], [8.968, 1.01, 20.523], [5.441, 9.892, 16.948], [3.552, 3.553, 18.745], [5.459, 2.303, 16.49], [7.138, 9.443, 15.644], [3.693, 6.045, 18.736], [5.66, 5.252, 16.889], [3.714, 7.128, 16.552], [8.59, 2.225, 16.666], [0.047, 6.128, 18.698], [-0.145, 0.958, 18.272], [7.104, 1.329, 14.216], [7.096, 3.09, 15.53], [4.701, 7.2, 12.742], [7.096, 3.633, 18.888], [4.054, 0.854, 16.189]]}, "run_times": ["melt and quench of 2 cells with the learned potential PET-MAD, 64 runs (164 atoms): 2,056 to 6,137 s each on 4 vCPUs (AMD EPYC, Intel Xeon).", "r²SCAN relaxation, 128 runs (164 atoms): 102 to 1,683 s each on 16 vCPUs (AMD EPYC, Intel Xeon).", "HSE06 single point, 4 runs (164 atoms): 392 to 1,036 s each on 16 vCPUs (AMD EPYC, Intel Xeon)."]}